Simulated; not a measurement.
{"formula": "Ca8Pd5Au", "space_group": "I-4", "property": "Bader charges", "method": {"name": "r²SCAN, with Bader's analysis of the density", "program": "our DFT code", "known_error": "In our tests on over 100 crystals, our DFT code's and VASP's mean charges of an element differed by 0.01 e in the median, and by about 0.3 e at most, in perchlorates, where our DFT code's match a calculation with all the electrons."}, "notes": ["A Bader charge is not an oxidation state: in a salt it's usually smaller, and in an alloy it also counts how the atoms share the space.", "Our own script averages the atoms' charges, and gives any maximum of the density on a bond between two like atoms of a non-metal or metalloid to those atoms.", "Electrons between the atoms, as in an electride, count as an atom's unless the density has a maximum there.", "The values leave out spin–orbit coupling."], "structure": {"cell": {"a": 8.892, "c": 8.841}, "sites": [["Ca", "8g", 0.0659, 0.3153, 0.9395], ["Ca", "8g", 0.0692, 0.1782, 0.3097], ["Pd", "2a", 0, 0, 0], ["Pd", "8g", 0.1277, 0.2488, 0.6245], ["Au", "2c", 0, 0.5, 0.25]], "relaxed_in": "r²SCAN", "starting_structure": "a calculated one from the Alexandria database"}, "values": {"mean_charges_e": {"Ca": 1.32, "Pd": -1.78, "Au": -1.64}, "mean_basin_volumes_Å3": {"Ca": 15.0, "Pd": 38.1, "Au": 39.2}}, "ground_state": {"method": "r²SCAN", "program": "our DFT code", "energy_above_hull_meV_per_atom": 66, "magnetic_order": "none"}, "run_times": {"this_property": ["Our DFT code, r²SCAN single point with Bader charges (14 atoms, 256 k-points): 18 s on 16 vCPUs (AMD EPYC)."]}}